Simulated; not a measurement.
{"formula": "AuAsO4", "space_group": "C2/c", "property": "point defect", "of": {"defect": "Mo on As's site"}, "method": {"name": "HSE06 supercell at one k-point, with the atoms held where r²SCAN left them after a search in PBEsol, and corrected for its size", "program": "VASP 6.6.1, with our DFT code for the band gap and the permittivities, and pydefect 0.10.1 for the correction", "known_error": "Twenty donors' levels were 0.13 eV from measured ones on average, but the eight deeper than 0.1 eV were 0.3 off and the worst 1.2."}, "notes": ["Charges from +1 to −1 were calculated, in a supercell of 48 atoms whose images lie 9.8 Å apart. There, at one mean-value k-point, away from Γ, VASP relaxed eight defect structures with PBEsol, and then, with r²SCAN, the best at each charge that the defect held. A relaxation stops, often at its first step in the second functional, once it is predicted to gain under 4 meV more in the first or 8 meV in the second, and that gain is counted. One that runs out of steps may have up to 50 meV left. The size correction (after Kumagai and Oba) uses a static permittivity of 5.1 to 6.9 by axis.", "Where Mo has a partly filled d or f shell, its levels are less sure, since its structures and spins are r²SCAN's, and a hybrid too can misplace such a shell.", "Only the nearest neighbours are listed, so longer bonds may be left out.", "The remaining notes are on the crystal's structure and ground state.", "In our tests on compounds of Rh, Ir, Pd, Pt or Au with oxygen or a halogen, the gap in r²SCAN was typically 30 to 50% narrower than HSE06's, which may itself be too wide."], "caution": "Some of these results are doubtful; see the notes after them.", "structure": {"cell": {"a": 8.031, "b": 5.879, "c": 7.849, "beta": 96.33}, "sites": [["Au", "4c", 0.25, 0.25, 0], ["As", "4e", 0, 0.0658, 0.25], ["O", "8f", 0.0212, 0.2291, 0.0743], ["O", "8f", 0.1808, 0.0861, 0.7826]], "relaxed_in": "r²SCAN", "starting_structure": "a calculated one from the Materials Project"}, "values": {"host_band_gap_eV": 3.72, "stable_charges": [1, 0, -1], "transition_levels": [{"charges": "+1/0", "above_valence_band_eV": 2.24, "below_conduction_band_eV": 1.48}, {"charges": "0/-1", "above_valence_band_eV": 3.42, "below_conduction_band_eV": 0.3}]}, "ground_state": {"method": "r²SCAN", "program": "our DFT code", "energy_above_hull_meV_per_atom": 0, "magnetic_order": "none"}, "notes_on_the_results": {"notes": ["VASP then ran HSE06 on three of the defect's structures and on the perfect cell, with the atoms held. Those are the states that were stable in r²SCAN or might become so, and the hybrid hasn't tested any other charge. The valence-band top is the perfect cell's highest level, moved by r²SCAN's step from its k-point to the true top, and the gap of 3.7 eV is HSE06's by our DFT code. These values leave out spin–orbit coupling, which widens the ground state's gap by 0.02 eV.", "As the Fermi level rises through the gap, the defect's charge goes from +1 to 0, then −1. (+1/0) lies 2.24 eV above the valence-band top and 1.48 eV below the conduction-band bottom. (0/−1) lies 3.42 eV above the valence-band top and 0.30 eV below the conduction-band bottom.", "Counting from the valence-band top, the study from r²SCAN's energies, in the same gap, has (+1/0) at 2.08 eV; (0/−1) at 3.08 eV.", "At a charge of +1, it has 4 O at 1.78 Å, where As had 4 O at 1.70 Å. At a charge of 0, with one unpaired electron and 43% of the atoms' spin on one Mo, it has 4 O at 1.80 Å, where As had 4 O at 1.70 Å. At a charge of −1, it has 4 O at 1.79 to 1.81 Å, where As had 4 O at 1.70 Å.", "At a charge of +1, HSE06 leaves a force of 0.8 eV/Å, net of any in the perfect cell, on an atom, so that state might gain up to some tenths of an eV by relaxing.", "In the study in r²SCAN, the last electron at a charge of −1 is bound hardly more deeply, if at all, than one that traps itself in the perfect crystal, which gains 0.61 eV with its self-interaction avoided. So it may belong or pass to the host, and that charge may not be stable. HSE06 often makes so wide a gap too narrow, by a few tenths of an eV or, in the widest, by over 2 eV, so levels may lie further from one edge or both than is given, and one just inside the true gap may be missed."]}, "run_times": {"this_property": ["Our DFT code, r²SCAN single point (12 atoms, 48 k-points): 9 s on 4 vCPUs (AMD EPYC).", "Our DFT code, HSE06 single point with band energies (12 atoms, 48 k-points, bands at 3 k-points): 54 s on 16 vCPUs (AMD EPYC).", "Our DFT code, r²SCAN single point with band energies (12 atoms, 108 k-points, bands at 4 k-points): 12 s on 4 vCPUs (AMD EPYC).", "Our DFT code, r²SCAN DFPT Γ-point phonons, permittivity and Born charges with their ground state (12 atoms, 96 k-points, further k-points of its own for the field's response): 31 s on 16 vCPUs (AMD EPYC).", "pydefect, finite-size charge corrections, 10 runs: 2 to 3 s each on 4 vCPUs, summing to 22 s.", "Its runs, timed or not, include those on the perfect crystal, and the semilocal search for the defect's structures."]}}